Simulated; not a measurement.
{"formula": "YPd6Au6", "space_group": "Immm", "property": "orbital make-up of the electronic states", "method": {"name": "r²SCAN, with Löwdin's projections of the states", "program": "our DFT code", "known_error": "In our tests on 61 crystals, our DFT code and VASP agreed within 0.05 eV on a centre and 1 point on a share nine times in ten, but another choice of orbitals often changes a share by 10 to 60% of itself, and typically moves a centre by 0.1 eV, or by 0.3 for an early metal's d and 0.7 for a metal's p."}, "notes": ["Our DFT code projects the states on free atoms' orbitals, made orthogonal by Löwdin's method, and our own script averages over energy, so counts and shares are approximate.", "A shell's centre is the mean energy of the middle 80% of its filled states, over all its element's atoms, and its marks are the means around their 10% and 90% points. Its count includes its share of the bonds, so a formally empty shell has one too.", "Energies are from the Fermi level, and states are counted down to −12 eV, or −17 for Y 4d. A shell may have gaps between its marks, so its centre is a mean and needn't be a level. Weight in a distant band can pull a mark far out, and the centre too.", "Densities of states are of both spins, and are converged to about 5%, except beside narrow peaks and in dips. Those at the Fermi level are averaged over about 0.1 eV, so beside a steep edge they take in its tail.", "The rest of the states lies in shells that aren't named, such as most elements' outer s, or in no orbital, as between the atoms. Most metals' empty p shells aren't projected on, so their neighbours' counts and shares take in part of that weight.", "The d shell of Y is wide enough to take in part of the neighbours' states, so its weight in the filled states and at the Fermi level can be too high.", "These states are calculated without spin–orbit coupling, which would split Au 5d."], "structure": {"cell": {"a": 5.4, "b": 9.128, "c": 9.291}, "sites": [["Y", "2a", 0, 0, 0], ["Pd", "4h", 0, 0.2603, 0.5], ["Pd", "8k", 0.25, 0.25, 0.25], ["Au", "4g", 0, 0.3289, 0], ["Au", "4i", 0, 0, 0.3408], ["Au", "4j", 0.5, 0, 0.1826]], "relaxed_in": "r²SCAN", "starting_structure": "a calculated one from the Alexandria database"}, "values": {"filled_shells": {"Y 4d": {"electrons_per_atom": 1.8, "centre_eV": -3.39, "lower_mark_eV": -5.6, "upper_mark_eV": -0.8}, "Pd 4d": {"electrons_per_atom": 9.4, "centre_eV": -2.54, "lower_mark_eV": -5.2, "upper_mark_eV": -0.7}, "Au 5d": {"electrons_per_atom": 9.7, "centre_eV": -4.11, "lower_mark_eV": -5.5, "upper_mark_eV": -1.9}}, "states_at_the_fermi_level_per_eV_per_atom": 0.44, "mean_states_per_eV_per_atom_in_ranges_from_the_fermi_level": {"−1.5 to 0 eV": 1.11, "−0.3 to 0 eV": 0.52, "0 to 0.3 eV": 0.42, "0 to 1.5 eV": 0.34}, "shares_at_the_fermi_level_percent": {"Pd 4d": 56, "Au 5d": 10, "Y 4d": 5, "the rest": 29}, "states_at_the_fermi_level_per_eV_per_atom_of_its_element": {"Y 4d": 0.31, "Pd 4d": 0.53, "Au 5d": 0.099}}, "ground_state": {"method": "r²SCAN", "program": "our DFT code", "energy_above_hull_meV_per_atom": 72, "magnetic_order": "none"}, "notes_on_the_results": {"notes": ["Within 1.5 eV of the Fermi level the density of states, per eV and atom and averaged over about 0.1 eV, is highest (1.96) at the lower end of that range. Within 1.5 eV of the Fermi level it is lowest (0.27) at +1.30 eV."]}, "run_times": {"this_property": ["Our DFT code, r²SCAN single point with density of states (13 atoms, 8×8×8 k-mesh, 14×14×14 k-mesh for the density of states): 2.0 min on 16 vCPUs (Intel Xeon)."]}}